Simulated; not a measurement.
{"formula": "Ge5As2Te8", "space_group": "P-3m1", "property": "pair of antisites", "of": {"defect": "two of As, Ge and Te on each other's sites", "charge": 0}, "method": {"name": "r²SCAN+rVV10 supercell, relaxed in a fixed cell", "program": "dft", "known_error": "It wasn't checked against measurement; in seven tests a larger cell changed it by up to 0.34 eV, and may change it by more where the two atoms aren't neighbours or leave their sites."}, "notes": ["An element's sites are numbered in the order in which the structure lists them.", "The values leave out spin–orbit coupling."], "caution": "The crystal's structure or ground state is in some doubt; see the notes after the results.", "values": {"energy_to_exchange_two_nearby_atoms_eV": null}, "structure": {"cell": {"a": 4.149, "c": 27.005}, "sites": [["Ge", "1a", 0, 0, 0], ["Ge", "2d", "1/3", "2/3", 0.1286], ["Ge", "2d", "1/3", "2/3", 0.7424], ["As", "2c", 0, 0, 0.3884], ["Te", "2c", 0, 0, 0.1922], ["Te", "2d", "1/3", "2/3", 0.3201], ["Te", "2d", "1/3", "2/3", 0.5552], ["Te", "2d", "1/3", "2/3", 0.9359]], "relaxed_in": "r²SCAN+rVV10", "starting_structure": "a calculated one from the Materials Project"}, "ground_state": {"method": "r²SCAN+rVV10", "program": "dft", "energy_above_hull_meV_per_atom": 37, "magnetic_order": "none"}, "notes_on_the_results": {"notes": ["Its energy isn't settled. The crystal itself has a lower form, into which the defect lets it relax. With both atoms back on their own sites, the supercell of 105 atoms relaxes to 7 meV per atom under the crystal, or 0.76 eV in all. There As has moved furthest, by 0.26 Å, and to within 0.1 Å the space group is Cm. In a supercell of 105 atoms that repeats every 11.0 Å, the calculation gave 0.00 eV for the exchange of As–Ge2 (7.42 Å). The swap is set against the supercell relaxed without it, which lies 0.76 eV under the undistorted crystal. A lone swap's energy in this crystal may be very different, so nothing here counts as a value. A learned potential (PET-OMat) gave DFT its first guess.", "The remaining notes are on the crystal's structure and ground state.", "Learned potentials relaxed some other structures of this formula and put them higher, and DFT didn't calculate them, so one may still be lower.", "The ground state's bands, in r²SCAN+rVV10, touch or overlap only slightly, and that functional can close a real gap."]}, "run_times": {"this_property": ["The learned potential PET-OMat, relaxations of a supercell with an antisite pair (105 atoms, 14 defect positions): 64 s on 16 vCPUs (Intel Xeon).", "r²SCAN+rVV10 relaxation in a fixed cell, 6 runs (105 atoms, 9 k-points): from 4.9 min (10 steps) to 9.6 min (12 steps) on 16 vCPUs (AMD EPYC), summing to 42 min.", "r²SCAN+rVV10 single point, 15 runs: from 17 s (15 atoms, 63 k-points) to 7.2 min (105 atoms, 32 k-points) on 16 vCPUs (AMD EPYC), summing to 63 min.", "Together these used 28 vCPU-hours.", "Its runs, timed or not, include those on the perfect crystal."]}}